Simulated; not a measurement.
{"formula": "Ti2Zn2Al7", "space_group": "C2/m", "property": "relaxed structure and formation energy", "method": {"name": "r²SCAN", "program": "dft", "known_error": "On alloys and other crystals with few anions or none in our tests, it missed measured formation enthalpies by 0.05 eV per atom and volumes by 1.5% on average. Its competing phases and elements may have used any of our builds. Put on one zero, their energies agreed within 0.13 meV per atom in nine of ten, but about one magnetic run in fifty ended in another state."}, "notes": ["A learned potential took the relaxation's first steps, and DFT finished it. No distortion of lower symmetry was looked for, except any that an order of spins or orbitals brings, so the crystal may be unstable against one.", "The hull is built from a list of measured and predicted phases of these elements, in the same method. Most of those were relaxed by a learned potential and then loosely by DFT, which in a few left the potential's cell as it was.", "In our tests the cohesive energies of 22 transition metals missed by 0.4 eV per atom on average, and a compound carries its elements' errors in proportion.", "The states at the Fermi level are averaged over about 0.1 eV.", "A label such as Al1 counts that element's sites, in the structure's order.", "The formation energy is relative to ω-Ti (lower in r²SCAN than its usual form), hcp Zn and fcc Al.", "Our list of phases has no other structure of this formula, so none was compared."], "structure": {"cell": {"a": 6.769, "b": 8.51, "c": 6.497, "beta": 107.57}, "sites": [["Ti", "4i", 0.4063, 0, 0.6803], ["Zn", "4g", 0, 0.2815, 0], ["Al", "2c", 0, 0, 0.5], ["Al", "4i", 0.1956, 0, 0.9776], ["Al", "8j", 0.1953, 0.2873, 0.6691]], "relaxed_in": "r²SCAN", "before_relaxation": {"source": "a calculated one from the Alexandria database", "space_group": "C2/m", "cell": {"a": 6.799, "b": 8.534, "c": 6.587, "beta": 107.71}, "sites": [["Ti", "4i", 0.4061, 0, 0.6798], ["Zn", "4g", 0, 0.2831, 0], ["Al", "2c", 0, 0, 0.5], ["Al", "4i", 0.1938, 0, 0.9729], ["Al", "8j", 0.1988, 0.2909, 0.6682]]}}, "values": {"formation_energy_eV_per_atom": -0.219, "energy_above_hull_meV_per_atom": 101, "cohesive_energy_eV_per_atom": 3.62, "band_gap_eV": 0.0, "states_at_fermi_level_per_eV_per_atom": 0.32, "unenhanced_sommerfeld_coefficient_mJ_per_K2_per_mol_of_atoms": 0.75, "density_g_per_cm3": 3.87, "volume_Å3_per_atom": 16.22, "magnetic_order": "none", "dimensions_of_bonding": 3, "is_polar": false, "nearest_neighbours_Å": {"Zn–Al": 2.56, "Ti–Al": 2.64}, "neighbours": {"Ti": "9 Al at 2.64 to 2.93 Å, 2 Zn at 2.72 Å and 1 Ti at 2.98 Å", "Zn": "8 Al at 2.56 to 2.84 Å and 2 Ti at 2.72 Å", "Al1": "2 Ti at 2.64 Å and 10 Al (4 at 2.84, 2 at 2.98 and 4 at 3.18 Å) [distorted icosahedron]", "Al2": "2 Ti at 2.73 and 2.93 Å, 4 Zn (2 at 2.75 and 2 at 2.76 Å) and 6 Al at 2.75 to 3.16 Å", "Al3": "2 Zn at 2.56 and 2.84 Å, 6 Al at 2.60 to 3.18 Å and 3 Ti (1 at 2.68 and 2 at 2.82 Å)"}, "shortest_distances_of_other_pairs_Å": {"Zn–Zn": 3.43}, "lowest_mixture_of_other_formulas": [{"formula": "TiAl3", "space_group": "I4/mmm", "share_of_atoms": 0.727, "formation_energy_eV_per_atom": -0.44}, {"formula": "Zn", "share_of_atoms": 0.182}, {"formula": "Al", "share_of_atoms": 0.091}], "energy_above_that_mixture_meV_per_atom": 101}, "notes_on_the_results": {"notes": ["No lower state came from starting with parallel or opposed spins."]}, "run_times": {"relaxation_and_ground_state": ["The learned potential PET-MAD, first guess at the structure, which DFT may not use (11 atoms): 16 s on 4 vCPUs (AMD EPYC).", "r²SCAN single point, 4 runs (11 atoms): from 6 s to 16 s (both of those: 192 k-points, light settings) on 4 vCPUs, summing to 42 s.", "r²SCAN single point, 9 runs: from 6 s (11 atoms, 480 k-points) to 26 s (22 atoms, 96 k-points, spin-polarised, light settings) on 16 vCPUs, summing to 94 s.", "r²SCAN relaxation, 2 runs (11 atoms): 7 s (245 k-points, 6 steps) and 13 s (480 k-points, 5 steps) on 16 vCPUs (AMD EPYC).", "r²SCAN single point with band energies (11 atoms, 245 k-points, bands at 349 k-points): 12 s on 16 vCPUs (AMD EPYC).", "Together these used 37 vCPU-minutes."]}}